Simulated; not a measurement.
{"material": "amorphous Pb₄₆W₄₀Te₁₄ oxide", "nominal_atomic_percent": {"O": 65.99, "Pb": 15.65, "Te": 4.76, "W": 13.61}, "how_its_cells_were_made": "The learned potential PET-MAD-S 1.6 cooled 6 melts of about 102 atoms (starting temperature 3900 to 4300 K) at 85 to 94 K/ps, with its pressure corrected to DFT's, to 45% of their starting temperature, and then to 300 K in a few ps. VASP, in r²SCAN+rVV10 without spin, then relaxed each glass's atoms and volume at 0 K. Springs kept the hot anions from pairing. So fast a quench leaves more disorder than a real glass has, and the composition may really crystallise or unmix.", "cell": "Number 3 of 5. One cell's values scatter about the glass's.", "atoms_in_the_cell": {"O": 68, "Pb": 16, "Te": 5, "W": 14}, "structure": {"method": "A learned potential's quench, last relaxed in r²SCAN+rVV10 by our DFT code.", "cubic_cell_side_angstrom": 12.448, "positions_angstrom": {"O": [[5.79, 3.49, 4.25], [10.95, 5.73, 6.91], [7.28, 1.11, 4.23], [0.32, 2.14, 1.54], [2.83, 2.99, 5.18], [5.43, 1.95, 10.04], [11.48, 7.99, 5.28], [3.89, 8.13, 11.76], [7.55, 12.42, 12.35], [8.77, 3.49, 4.14], [2.09, 4.67, 10.28], [4.06, 9.23, 4.51], [0.58, 12.03, 1.77], [2.67, 6.83, 8.68], [9.25, 10.32, 10.46], [2.51, 10.21, 7.68], [10.27, 0.95, 1.38], [4.79, 2.99, 12.2], [12.16, 1.07, 11.53], [11.96, 1.15, 4.55], [8.27, 9.55, 0.73], [4.0, 0.04, 11.46], [9.35, 0.4, 10.43], [3.59, 5.37, 6.51], [2.63, 0.36, 6.32], [6.91, 12.28, 9.41], [7.73, 4.88, 12.01], [4.21, 12.25, 8.61], [11.78, 1.84, 7.41], [6.8, 10.13, 10.89], [4.28, 6.56, 1.73], [6.36, 0.04, 6.93], [3.97, 1.87, 2.26], [2.33, 2.09, 12.16], [1.65, 11.03, 4.37], [0.39, 4.4, 5.13], [0.18, 4.81, 1.66], [3.61, 11.47, 2.81], [9.64, 4.11, 1.41], [12.32, 11.57, 6.6], [3.19, 8.91, 1.86], [7.16, 2.51, 1.77], [9.16, 6.93, 1.07], [5.54, 9.8, 0.95], [11.4, 10.32, 4.1], [8.73, 9.08, 3.37], [4.51, 4.56, 8.86], [11.06, 5.85, 3.94], [6.2, 8.12, 2.68], [6.35, 7.33, 0.06], [7.67, 10.56, 5.41], [7.15, 5.27, 2.48], [7.14, 5.72, 8.76], [5.81, 7.79, 9.54], [5.79, 7.02, 6.76], [1.67, 4.13, 7.56], [9.7, 0.25, 6.15], [1.25, 0.09, 8.93], [7.36, 2.41, 8.22], [2.75, 5.42, 3.94], [6.21, 9.74, 7.74], [1.31, 8.72, 3.74], [1.24, 6.55, 6.02], [6.97, 11.13, 2.76], [4.88, 2.18, 7.26], [2.61, 4.2, 1.21], [2.9, 2.07, 9.54], [11.23, 11.18, 12.39]], "Pb": [[3.32, 7.86, 6.71], [4.81, 9.87, 9.87], [5.79, 5.58, 10.68], [5.45, 6.26, 3.75], [5.3, 12.16, 1.29], [4.52, 1.25, 5.19], [1.87, 6.51, 2.15], [5.96, 4.52, 7.03], [11.22, 11.54, 10.13], [11.19, 3.62, 3.25], [8.74, 2.07, 12.44], [8.25, 8.32, 11.33], [10.82, 8.24, 2.96], [8.99, 11.81, 4.04], [1.63, 0.79, 3.35], [0.6, 2.34, 9.31]], "Te": [[7.53, 11.0, 7.19], [0.88, 3.54, 0.43], [0.34, 9.76, 5.18], [6.99, 7.53, 8.09], [4.39, 3.5, 1.55]], "W": [[3.73, 1.74, 11.07], [7.29, 2.75, 3.57], [7.97, 11.65, 10.77], [11.9, 6.19, 5.57], [11.45, 0.62, 6.18], [7.37, 9.46, 2.26], [8.38, 5.34, 1.15], [2.6, 11.96, 7.89], [2.22, 4.61, 5.49], [4.86, 8.08, 0.76], [6.02, 1.35, 8.4], [2.93, 9.88, 3.36], [11.78, 0.27, 0.67], [2.76, 5.05, 8.72]]}}, "density": {"method": "The volume that VASP's r²SCAN+rVV10 gave after the learned potential's quench.", "known_error": "It was 4% from the measured density (root mean square) in 45 oxide glasses and dense films.", "caution": "Some of these results are doubtful; see the notes after them.", "g_per_cm3": 6.56, "notes_on_the_results": {"caution": ["In this cell, 8.2% of the volume lies over 2.2 Å from any atom, where another cell of this glass has 1%. Such holes can put the density, the conductivity and the dielectric constants far under a dense film's."]}}, "thermal_conductivity": {"method": "Calculated by the harmonic theory of Allen and Feldman, in r²SCAN+rVV10 without spin, by our plane-wave PAW DFT code. That relaxed the cell's atoms again at its volume, to 0.003 eV/Å, and found its force constants by perturbation theory, at 500 eV and Γ. They were interpolated to 4×4×4 wavevectors, with the long-ranged forces of the Born charges. A mode's diffusivity sums its couplings to the others by the heat flux, and we gave that sum's delta function a Gaussian's standard deviation of 0.83 meV, which is four spacings of the lower half of the modes. The modes have Bose–Einstein statistics, and the structure is frozen at every temperature. Anharmonicity, the long free paths of sound waves, any electrons' heat and a film's interfaces are left out.", "known_error": "It usually reads low, and it failed its check on films. For about 55 bulk oxide glasses at room temperature, it gave a median 0.8 of the measured value, and 0.65 to 1.1 for eight in ten. About a quarter of those were measured as diffusivities, which we multiplied by our own heat capacities. For 19 oxide and nitride films the median was 0.8 too, but that range was 0.5 to 1.6, and it predicted the changes between one laboratory's films no better than assuming none. In–Zn and In–Ga–Zn oxides read 0.45 to 0.75, and no oxide of Hf or Zr could be checked. Other temperatures are nearly unchecked, and the cold values can be much lower still, as Si₃N₄'s was at 100 K.", "cautions": ["Some of these results are doubtful; see the notes after them."], "at_300_k_w_per_m_k": 0.296, "along_x_y_and_z_at_300_k_w_per_m_k": [0.267, 0.327, 0.292], "by_temperature_w_per_m_k": {"100 K": 0.191, "150 K": 0.23, "200 K": 0.258, "250 K": 0.279, "300 K": 0.296, "400 K": 0.317, "500 K": 0.331, "600 K": 0.339}, "notes_on_the_results": {"cautions": ["In this cell, some interpolated modes away from Γ are imaginary, and are left out."]}}, "dielectric_response": {"method": "Perturbation theory in r²SCAN+rVV10 by our DFT code, on a shifted 2×2×2 mesh, with the ions' part from the harmonic modes at Γ. One soft mode can dominate that part in a cell.", "known_error": "These weren't themselves checked against measurements. In 356 oxide cells both constants were a median 2% above those of a method in VASP, whose static constant erred by about 25% against measured oxides. That one was 1.6 to 1.8 times too high for five of nine films with much La or Zr, and only 0.4 to 0.6 of the four highest measured constants, those of Nb₂O₅, SrTa₂O₆, LaLuO₃ and a bismuth borate.", "electronic_dielectric_constant": 3.79, "static_dielectric_constant": 16.4, "mean_born_charges_e": {"O": -2.04, "Pb": 3.24, "Te": 3.68, "W": 4.87}}, "notes_on_the_results": {"remarks": ["One melt gave no relaxation. The relaxation stalled."]}, "run_times": ["r²SCAN+rVV10 relaxation, perturbation theory with a field and Allen–Feldman sums in our DFT code (103 atoms): 1,046 s on 16 vCPUs (AMD EPYC)."]}